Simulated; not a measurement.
{"property": "formation energy and charge levels of a defect in a 2D semiconductor or insulator", "host": "monolayer WSe₂ (2H)", "formula": "WSe2", "defect": "an interstitial of vanadium (V) inside the layer", "symbol": "V_i", "series": ["Interstitials in monolayer WSe₂, with what is put in changing", "Monolayers with V as an interstitial, with the host changing"], "method": "Plane-wave PAW DFT in our DFT code, on a free-standing monolayer that repeats only in its plane, with no symmetry and no vibrations. r²SCAN+rVV10 made 102 rough relaxations in a cell of 48 sites at one k-point, from different sites, remade bonds, random moves and net spins, and from the lowest neutral shapes among 120 relaxations in the learned potential PET-MAD and in another. r²SCAN+rVV10 relaxed the lowest few at each charge in the main cell of 108 sites at Γ, and HSE06, which has no dispersion here, relaxed the lowest few of those, and each charge's shape at the next. r²SCAN+rVV10 also tried HSE06's lowest. rev-vdW-DF2 relaxed only r²SCAN+rVV10's lowest, or failing that HSE06's. Each of these three functionals has its own lattice, which is held. Forces were brought under 0.025 eV/Å. The charges from −2 to +2 were tried. The screened hybrid is a single point on HSE06's structure. It is r²SCAN with a share of exact exchange that follows the sheet's calculated screening, from 6% at short range to 100% at long range. Spin–orbit coupling is only in the values that name it, which are single points with any moment along the normal. Each listed charge's lowest state in the main cell was tested by our DFT code's search for lower electronic states. A charged cell is corrected to a lone defect by our own form of the dielectric-slab correction (after Komsa and others, Phys. Rev. X 4, 031044), with r²SCAN+rVV10's static polarisabilities and the far atoms' potentials.", "lab_check_and_known_error": "This kind missed its lab check for levels, sites and ionisation energies, and passed it for the type of doping. The levels were measured by tunnelling in Mo and W dichalcogenides on substrates, while these sheets are free, and are themselves uncertain by 0.1 to 0.35 eV. With spin–orbit shifts added, HSE06's one-electron levels missed 21 measured depths by 0.30 eV on average (14% of the gap, against a mark of 10%), mostly by being shallower, and ordered 87% of clearly different pairs rightly. Its charge transition levels missed 12 by 0.29 eV (15%), the screened hybrid's by 0.27 (14%), and both ordered only 55% rightly. HSE06 had the measured type of doping in 24 of 26 cases, and the site, shape or spin in 10 of 14, some of them measured on thicker crystals, and two hosts' ionisation energies missed by 3% on average. Before doubtful measurements were set aside those were 25 of 29, 10 of 15 and, for three hosts, 6%. No formation energy was checked against a measurement. In r²SCAN+rVV10, and mostly in Mo and W dichalcogenides, a cell about twice as large moved formation energies and levels by 0.02 eV on average (under 1% of the mean energy or gap), though a shallow carrier's can move by 0.2. In that functional VASP repeated 49 formation energies to 0.02 eV on average (0.7% of their mean size), and 99 levels to under 0.01 eV (0.3% of the gap). In 59 cases from across this kind, a search with three times the starts found an HSE06 state that was over 0.1 eV lower (4% of a typical gap) at 10 of 195 charges, by up to 0.85 eV, though at none in a Mo or W dichalcogenide.", "definitions": "A defect counts as named while its guests stay near their sites and no other atom leaves its own by most of a bond. Other defects of the same atoms, such as swaps, weren't searched in full. Charge transition levels are thermodynamic, between the lowest shapes and spins found at each charge, and include the weakly screened energy of charging a sheet in vacuum. Of the band gaps, only the screened hybrid's and G₀W₀'s have that energy too, so a level just beyond another method's edge (a negative depth) can be inside a free sheet's gap. The screened hybrid's depths can be a few tenths of an eV too large, as its gap is mostly wider than G₀W₀'s and lacks spin–orbit coupling. A substrate or a dielectric would narrow the gap, and make donors and acceptors shallower. A carrier spreads over the cell if its mean weight on the outer half of the atoms is over 60% of that on all. A charge that is only such a carrier isn't counted, and a method that doesn't hold a charge has no value for its levels. A defect that is positive at mid-gap acts as a donor, and one that is negative as an acceptor, while a neutral one may still be a deep trap. There two charges are given where a level lies within 0.1 eV, and a neutral defect's spread carrier counts as given up. The screening length is 2π times the in-plane polarisability. One-electron levels are Kohn–Sham eigenvalues above that method's valence band, aligned by the far atoms with no charge correction. They're among the ten bands on either side of the last filled one, less those that spread over the cell. Without spin or spin–orbit coupling each holds two electrons. HSE06's solid reservoirs have r²SCAN+rVV10's cells, which are scaled to its own minimum unless they hold layers, chains or molecules. In a limit that is rich in one of the host's elements, the monolayer sets the other's, and no further compound is considered. A method in which the monolayer is unstable against its elements has no such limits. Heights count from the bent sheet, and nearest atoms are in Å from the defect's middle, with z along the normal. Moments are Hirshfeld's. A small v is a vacancy.", "notes": ["HSE06 suits metals poorly, so its formation energies that rest on metallic vanadium are less sure, though the levels don't rest on that. In HSE06, r²SCAN+rVV10 and rev-vdW-DF2 that metal has a cohesion of about 3.5, 4.9 and 5.6 eV an atom.", "In HSE06 and r²SCAN+rVV10 neutral V_i is metastable, since the same atoms are lower as another defect, which is described at the end. No barrier between them was calculated, and no other neutral value is of that form.", "At the charge +2, r²SCAN+rVV10 didn't hold a further hole at the defect.", "In HSE06 the level to the charge -2 lies well inside the conduction band, and isn't listed."], "host_values": {"lattice_constants_Å": {"HSE06": [3.287], "r²SCAN+rVV10": [3.299], "rev-vdW-DF2": [3.304]}, "bonds_in_HSE06_Å": {"W–Se": [2.52]}, "band_gap_eV": {"HSE06": 2.08, "screened hybrid": 2.58, "r²SCAN+rVV10": 1.7, "rev-vdW-DF2": 1.6, "r²SCAN+rVV10 with spin–orbit coupling": 1.41, "G₀W₀ from r²SCAN, on HSE06's structure": 2.35}, "valence_band_from_the_vacuum_eV": {"HSE06": -5.47, "screened hybrid": -5.77, "r²SCAN+rVV10": -5.34, "rev-vdW-DF2": -5.31, "r²SCAN+rVV10 with spin–orbit coupling": -5.09}, "static_screening_length_in_r²SCAN+rVV10_Å": 44.1, "formation_energy_eV_per_formula_unit": {"HSE06": -1.94, "r²SCAN+rVV10": -1.62, "rev-vdW-DF2": -1.48}}, "formation_energy_when_neutral_eV": {"caution": "Some of these results are doubtful; see the notes after them.", "from non-magnetic bcc V": {"HSE06": 3.05, "r²SCAN+rVV10": 3.32, "rev-vdW-DF2": 3.4}, "notes_on_the_results": {"caution": ["At the charge 0 the same atoms were 0.5 eV lower as another defect, in HSE06, which isn't counted."]}}, "energy_released_as_the_free_neutral_atom_joins_the_sheet_eV": {"HSE06": 0.47, "r²SCAN+rVV10": 1.59, "rev-vdW-DF2": 2.16}, "charge_with_the_Fermi_level_at_mid_gap": {"HSE06": "+1 or 0", "screened hybrid": "+1 or 0", "r²SCAN+rVV10": "+1 or 0", "rev-vdW-DF2": "+1 or 0"}, "charges_stable_within_the_gap": {"HSE06": [1, 0], "screened hybrid": [1, 0, -1]}, "charge_transition_levels": [{"transition": "(+1/0)", "caution": "Some of these results are doubtful; see the notes after them.", "from_the_vacuum_eV": {"HSE06": -4.48, "screened hybrid": -4.44, "r²SCAN+rVV10": -4.45, "rev-vdW-DF2": -4.47, "r²SCAN+rVV10 with spin–orbit coupling": -4.44}, "above_the_valence_band_eV": {"HSE06": 1.0, "screened hybrid": 1.33, "r²SCAN+rVV10": 0.9, "rev-vdW-DF2": 0.85, "r²SCAN+rVV10 with spin–orbit coupling": 0.65}, "below_the_conduction_band_eV": {"HSE06": 1.08, "screened hybrid": 1.25, "r²SCAN+rVV10": 0.81, "rev-vdW-DF2": 0.75, "r²SCAN+rVV10 with spin–orbit coupling": 0.77}, "notes_on_the_results": {"caution": ["At the charge 0 the same atoms were 0.5 eV lower as another defect, in HSE06, which isn't counted."]}}, {"transition": "(0/-1)", "caution": "Some of these results are doubtful; see the notes after them.", "from_the_vacuum_eV": {"HSE06": -3.37, "screened hybrid": -3.45, "r²SCAN+rVV10": -3.52, "rev-vdW-DF2": -3.57, "r²SCAN+rVV10 with spin–orbit coupling": -3.56}, "above_the_valence_band_eV": {"HSE06": 2.1, "screened hybrid": 2.32, "r²SCAN+rVV10": 1.82, "rev-vdW-DF2": 1.74, "r²SCAN+rVV10 with spin–orbit coupling": 1.53}, "below_the_conduction_band_eV": {"HSE06": -0.03, "screened hybrid": 0.26, "r²SCAN+rVV10": -0.12, "rev-vdW-DF2": -0.14, "r²SCAN+rVV10 with spin–orbit coupling": -0.11}, "notes_on_the_results": {"caution": ["At the charge 0 the same atoms were 0.5 eV lower as another defect, in HSE06, which isn't counted."]}}], "agreement_of_the_methods": "HSE06, r²SCAN+rVV10 and rev-vdW-DF2 agree on the sign of the formation energy from the elements, and span 0.35 eV, or 10% of the largest. HSE06, screened hybrid, r²SCAN+rVV10 and rev-vdW-DF2 agree on its charge at mid-gap, though a level lies close to there. From the vacuum, the 4 functionals' (+1/0) levels span 0.04 eV, or 2% of HSE06's gap. From the vacuum, the 4 functionals' (0/-1) levels span 0.20 eV, or 10% of HSE06's gap.", "states": [{"charge": 1, "method": "HSE06", "net_spin_μB": 0, "structure": "One V lies in the sheet's middle plane, in a hollow, with 3 W at 2.34 Å and 6 Se at 2.49 Å.", "Bader_charges_e": ["V +1.01"], "one_electron_levels_in_the_gap_eV": {"HSE06": ["1.58: empty, 51% on W, 30% on Se, 19% on V", "2.01 (×2): empty, 55% on W, 29% on Se, 16% on V"], "r²SCAN+rVV10 with spin–orbit coupling": ["1.01 (×2): empty", "1.22 (×2): empty", "1.27 (×2): empty"]}, "charge_correction_eV": 0.75, "nearest_atoms": ["V 0.00 0.00 0.00", "W -2.02 -1.17 0.00", "W 0.00 2.34 0.00", "W 2.02 -1.17 0.00", "Se 0.00 -1.90 1.61", "Se 0.00 -1.90 -1.61", "Se 1.65 0.95 1.61", "Se 1.65 0.95 -1.61", "Se -1.65 0.95 1.61", "Se -1.65 0.95 -1.61", "W -3.34 1.93 0.00", "W 0.00 -3.85 0.00", "W 3.34 1.93 0.00"]}, {"charge": 0, "method": "HSE06", "net_spin_μB": 1, "structure": "One V lies in the sheet's middle plane, in a hollow, with 3 W at 2.35 Å and 6 Se at 2.49 Å.", "largest_moments_μB": ["V 0.59", "W 0.10", "W 0.10", "W 0.10"], "Bader_charges_e": ["V +1.00"], "one_electron_levels_in_the_gap_eV": {"HSE06": ["1.13: up, filled, 53% on W, 31% on Se, 16% on V", "1.98 (×2): up, empty, 74% on W, 24% on Se", "2.00: down, empty, 54% on W, 33% on Se, 13% on V"], "r²SCAN+rVV10 with spin–orbit coupling": ["0.96: filled", "1.27: empty", "1.33: empty", "1.37: empty", "1.41: empty"]}, "nearest_atoms": ["V 0.00 0.00 0.00", "W 0.00 2.35 0.00", "W 2.03 -1.17 0.00", "W -2.03 -1.17 0.00", "Se 1.65 0.95 1.60", "Se 1.65 0.95 -1.60", "Se 0.00 -1.91 1.60", "Se 0.00 -1.91 -1.60", "Se -1.65 0.95 1.60", "Se -1.65 0.95 -1.60", "W 3.33 1.93 0.00", "W -3.33 1.93 0.00", "W 0.00 -3.85 0.00"], "next_states_found": [{"higher_by_eV": {"HSE06": 0.68}, "net_spin_μB": 1, "structure": "One W lies in the sheet's middle plane, in a hollow, with 6 Se at 2.48 (×2), 2.56 (×2) and 2.68 (×2) Å, 4 W at 2.53, 2.55, 3.69 and 3.86 Å and 1 V at 2.66 Å. One V lies in the sheet's middle plane, in a hollow, with 6 Se at 2.43 (×2), 2.54 (×2) and 2.66 (×2) Å and 4 W at 2.44, 2.49, 2.66 and 3.69 Å. A site of W is empty, and around it Se–Se is 3.28, 3.34 (×2), 3.53 (×2), 3.56 (×2) and 3.66 (×2) Å, against 3.29 and 3.32 Å in the perfect sheet."}]}, {"charge": -1, "method": "HSE06", "net_spin_μB": 0, "structure": "One W lies in the sheet's middle plane, in a hollow, with 6 Se at 2.49 (×2), 2.55 (×2) and 2.69 (×2) Å, 4 W at 2.54 (×2), 3.75 and 3.83 Å and 1 V at 2.58 Å. One V lies in the sheet's middle plane, in a hollow, with 6 Se at 2.43 (×2), 2.53 (×2) and 2.66 (×2) Å and 4 W at 2.46 (×2), 2.58 and 3.74 Å. A site of W is empty, and around it Se–Se is 3.23, 3.30, 3.36, 3.40 (×2), 3.57 (×2) and 3.67 (×2) Å, against 3.29 and 3.32 Å in the perfect sheet.", "Bader_charges_e": ["W +0.95", "V +1.06"], "one_electron_levels_in_the_gap_eV": {"HSE06": ["0.50: filled, 61% on W, 27% on Se, 12% on V", "0.72: filled, 53% on W, 29% on Se, 18% on V", "1.80: empty, 64% on W, 31% on Se", "1.97: empty, 66% on W, 24% on Se, 10% on V"], "r²SCAN+rVV10 with spin–orbit coupling": ["0.36 (×2): filled", "0.57 (×2): filled", "1.21 (×2): empty", "1.33 (×2): empty"]}, "charge_correction_eV": 0.74, "nearest_atoms": ["W 1.28 0.24 0.00", "V -1.30 0.27 0.00", "Se -1.67 -1.50 1.62", "Se -1.67 -1.50 -1.62", "W -3.53 -0.78 0.00", "W -1.63 2.73 0.00", "Se 1.74 -1.56 1.65", "Se 1.74 -1.56 -1.65", "Se -0.01 1.66 1.68", "Se -0.01 1.66 -1.68", "W 1.62 2.76 0.00", "W 3.60 -0.81 0.00", "Se -3.18 1.31 1.57", "Se -3.18 1.31 -1.57", "Se 3.19 1.30 1.58", "Se 3.19 1.30 -1.58", "W -1.60 -3.46 0.00", "W 1.66 -3.49 0.00"], "next_states_found": [{"higher_by_eV": {"HSE06": 0.06}, "net_spin_μB": 0, "structure": "One V lies in the sheet's middle plane, in a hollow, with 3 W at 2.35 Å and 6 Se at 2.48 Å."}, {"higher_by_eV": {"HSE06": 0.06}, "net_spin_μB": 2, "structure": "One V lies in the sheet's middle plane, in a hollow, with 3 W at 2.35 (×2) and 2.37 Å and 6 Se at 2.48 (×4) and 2.50 (×2) Å. Of the host's atoms, these have drawn together: W–W from 3.29 to 2.93 Å and W–W from 3.29 to 2.94 Å."}]}], "lowest_neutral_shapes_of_the_search": [{"method": "r²SCAN+rVV10, roughly, in the small cell", "above_the_lowest_eV": 0.0, "net_spin_μB": 1, "structure": "One V lies in the sheet's middle plane, in a hollow, with 3 W at 2.35 Å and 6 Se at 2.50 Å. Of the host's atoms, these have drawn together: W–W from 3.30 to 2.89 Å and W–W from 3.30 to 2.90 Å (×3)."}, {"method": "r²SCAN+rVV10, roughly, in the small cell", "above_the_lowest_eV": 0.72, "net_spin_μB": 1, "structure": "One W lies in the sheet's middle plane, in a hollow, with 6 Se at 2.49 (×2), 2.56 (×2) and 2.71 (×2) Å, 4 W at 2.51, 2.54, 3.69 and 3.84 Å and 1 V at 2.63 Å. One V lies in the sheet's middle plane, in a hollow, with 6 Se at 2.42 (×2), 2.55 (×2) and 2.68 (×2) Å and 4 W at 2.43, 2.48, 2.63 and 3.68 Å. A site of W is empty, and around it Se–Se is 3.31, 3.37, 3.39, 3.44 (×2), 3.53 (×2) and 3.62 (×2) Å, against 3.30 and 3.33 Å in the perfect sheet. Of the host's atoms, these have drawn together: W–W from 3.30 to 2.94 Å."}, {"method": "r²SCAN+rVV10, roughly, in the small cell", "above_the_lowest_eV": 0.78, "net_spin_μB": 1, "structure": "One W lies in the sheet's middle plane, in a hollow, with 1 V at 2.35 Å, 4 W at 2.48 (×2), 3.76 and 3.82 Å and 6 Se at 2.51 (×3), 2.53 and 2.62 (×2) Å. One V lies 0.72 Å sideways from a site of W, with 6 Se at 2.34 (×2), 2.69 (×2) and 3.16 (×2) Å and 5 W at 2.35, 2.69, 2.94, 3.13 and 3.72 Å. Of the host's atoms, these have drawn together: W–W from 3.30 to 2.90 Å (×2) and W–W from 3.30 to 2.94 Å."}, {"method": "r²SCAN+rVV10, roughly, in the small cell", "above_the_lowest_eV": 1.3, "net_spin_μB": 1, "structure": "One W lies 0.54 Å along the normal and 1.09 Å sideways from a site of W, with 1 V at 2.33 Å, 7 Se at 2.45 (×2), 2.70, 2.73, 2.84, 2.93 and 3.30 Å and 4 W at 2.67 (×2), 3.57 and 3.60 Å. From it, that site's other neighbours are 1 Se at 4.60 Å. One V lies 0.87 Å along the normal and 0.70 Å sideways from a site of W, with 4 Se at 2.28, 2.42, 2.45 and 2.50 Å and 5 W at 2.33, 2.80, 2.87, 3.48 and 3.63 Å. The sheet bends by 0.2 Å across the cell."}], "the_same_neutral_atoms_as_another_defect": {"lower_by_eV": {"HSE06": 0.45, "r²SCAN+rVV10": 0.5}, "method": "HSE06", "net_spin_μB": 1, "structure": "One Se lies 2.15 Å outwards and 0.33 Å sideways from a site of Se, with 1 V at 2.18 Å. From it, that site's other neighbours are 3 W at 4.04 and 4.41 (×2) Å. One V lies 0.28 Å outwards and 0.80 Å sideways from a site of Se, with 3 Se at 2.18 and 2.59 (×2) Å and 4 W at 2.62 (×2), 3.18 and 3.53 Å."}, "run_times": ["r²SCAN+rVV10 single point in our DFT code (48 atoms): 18 s on 4 vCPUs (AMD EPYC).", "r²SCAN+rVV10 rough relaxations of the search, up to eight in turn, in our DFT code, 18 runs (49 atoms): 170 to 2,519 s each on 4 vCPUs (AMD EPYC, Intel Xeon).", "relaxations with a learned potential, and not DFT (49 atoms): 13 s on one shared H100.", "relaxations with the learned potential PET-MAD, and not DFT (49 atoms): 145 s on 16 vCPUs (AMD EPYC).", "r²SCAN+rVV10 single point in our DFT code, 6 runs (108 to 109 atoms): 36 to 179 s each on 16 vCPUs (AMD EPYC, Intel Xeon).", "r²SCAN+rVV10 relaxation in our DFT code, 14 runs (109 atoms): 58 to 789 s each on 16 vCPUs (AMD EPYC, Intel Xeon).", "HSE06 single point in our DFT code (108 atoms): 14 s on one H200.", "HSE06 relaxation in our DFT code, 9 runs (109 atoms): 12 to 21 s each on one H200.", "HSE06 relaxation in our DFT code, 5 runs (109 atoms): 588 to 3,035 s each on 16 vCPUs (AMD EPYC, Intel Xeon).", "r²SCAN+rVV10 search for a lower electronic state in our DFT code, 6 runs (109 atoms): 262 to 1,378 s each on 16 vCPUs (AMD EPYC, Intel Xeon, Intel Xeon 6975P-C).", "HSE06 search for a lower electronic state in our DFT code, 3 runs (109 atoms): 54 to 90 s each on one H200.", "screened hybrid single point in our DFT code (108 atoms): 24 s on one H100.", "screened hybrid single point with a search for a lower electronic state in our DFT code, 3 runs (109 atoms): 38 to 102 s each on one H200.", "rev-vdW-DF2 single point in our DFT code (108 atoms): 27 s on 16 vCPUs (AMD EPYC).", "rev-vdW-DF2 relaxation with a search for a lower electronic state in our DFT code, 4 runs (109 atoms): 58 to 400 s each on 16 vCPUs (AMD EPYC, Intel Xeon).", "r²SCAN+rVV10 spin–orbit single point in our DFT code (108 atoms): 14 s on one H100.", "r²SCAN+rVV10 spin–orbit single point with a search for a lower electronic state in our DFT code (109 atoms): 20 s on one H100.", "HSE06 search for a lower electronic state in our DFT code (109 atoms): 48 s on one H100.", "r²SCAN+rVV10 spin–orbit single point with a search for a lower electronic state in our DFT code, 2 runs (109 atoms): 18 to 32 s each on one H200.", "HSE06 search for a lower electronic state in our DFT code, 2 runs (109 atoms): 1,596 to 4,697 s each on 32 vCPUs (AMD EPYC).", "screened hybrid single point with a search for a lower electronic state in our DFT code (109 atoms): 3,919 s on 32 vCPUs (AMD EPYC).", "r²SCAN+rVV10 spin–orbit single point with a search for a lower electronic state in our DFT code (109 atoms): 968 s on 32 vCPUs (Intel Xeon)."]}